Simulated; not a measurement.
{"formula": "C15H26O3S", "space_group": "P1", "property": "electric field gradients and quadrupole couplings", "method": {"name": "r²SCAN+rVV10", "program": "dft", "known_error": "In our tests on 74 crystals, 83 quadrupole couplings of various elements lay typically 10% from the measured ones, and within 25% four times in five, though small ones can be far off."}, "notes": ["The gradients are for atoms at rest. Vzz is the tensor's principal value of largest size. A coupling is the size of eQVzz/h, for the isotope's tabulated quadrupole moment Q (Stone, IAEA, INDC(NDS)-0833, 2021). A site's number counts its element's sites in the structure's order.", "Our tests had no ²H. Where water or a CH₃, NH₃ or NH₄ group turns, a measured coupling is an average, and can be far smaller.", "The remaining notes are on the crystal's structure and ground state.", "In a crystal of molecules, the gap in r²SCAN+rVV10 was typically 35 to 45% narrower than by G₀W₀ in our tests."], "caution": "Some of these results are doubtful; see the notes after them.", "structure": {"cell": {"a": 5.3, "b": 6.236, "c": 11.814, "alpha": 85.74, "beta": 91.07, "gamma": 66.35}, "sites": [["C", "1a", 0, 0, 0], ["C", "1a", -0.0325, 0.2079, 0.0698], ["C", "1a", -0.0108, 0.2473, 0.6821], ["C", "1a", 0.0968, 0.8268, 0.7481], ["C", "1a", 0.0963, 0.0593, 0.7826], ["C", "1a", 0.1578, 0.9378, 0.5445], ["C", "1a", 0.1572, 0.1696, 0.578], ["C", "1a", 0.265, 0.7485, 0.6439], ["C", "1a", 0.4561, 0.626, 0.2664], ["C", "1a", 0.5158, 0.2109, 0.3243], ["C", "1a", 0.4803, 0.4468, 0.3658], ["C", "1a", 0.7217, 0.301, 0.1446], ["C", "1a", 0.6988, 0.5324, 0.1904], ["C", "1a", 0.7537, 0.1207, 0.2451], ["C", "1a", 0.9145, 0.1401, 0.8825], ["H", "1a", -0.0509, 0.0829, 0.2923], ["H", "1a", -0.0535, 0.9639, 0.5185], ["H", "1a", -0.0054, 0.4109, 0.7075], ["H", "1a", 0.2131, 0.8707, 0.0047], ["H", "1a", 0.1559, 0.1916, 0.1154], ["H", "1a", 0.1794, 0.692, 0.8195], ["H", "1a", 0.0745, 0.3064, 0.5073], ["H", "1a", 0.2605, 0.5835, 0.6204], ["H", "1a", 0.2649, 0.6669, 0.2156], ["H", "1a", 0.2824, 0.8813, 0.471], ["H", "1a", 0.3247, 0.2297, 0.2791], ["H", "1a", 0.3696, 0.148, 0.5972], ["H", "1a", 0.4552, 0.4481, 0.0173], ["H", "1a", 0.4732, 0.8803, 0.8522], ["H", "1a", 0.2987, 0.5128, 0.4166], ["H", "1a", 0.4811, 0.7121, 0.6653], ["H", "1a", 0.4435, 0.7909, 0.2973], ["H", "1a", 0.5507, 0.0803, 0.3966], ["H", "1a", 0.677, 0.6622, 0.1194], ["H", "1a", 0.6972, 0.1855, 0.859], ["H", "1a", 0.7675, 0.9565, 0.2131], ["H", "1a", 0.6582, 0.4223, 0.4224], ["H", "1a", 0.8651, 0.912, 0.0241], ["H", "1a", 0.7728, 0.2818, 0.6621], ["H", "1a", 0.8821, 0.8527, 0.73], ["H", "1a", 0.8919, 0.4997, 0.2385], ["O", "1a", 0.3693, 0.0358, 0.8126], ["O", "1a", 0.4741, 0.3341, 0.0815], ["O", "1a", 0.6357, 0.5989, 0.9252], ["S", "1a", 0.9264, 0.4056, 0.9372]], "relaxed_in": "r²SCAN+rVV10", "starting_structure": "a measured one from the Crystallography Open Database"}, "values": {"sites": {"C1": {"Vzz_1e21_V_per_m2": -1.15, "asymmetry": 0.59}, "C2": {"Vzz_1e21_V_per_m2": 2.6, "asymmetry": 0.49}, "C3": {"Vzz_1e21_V_per_m2": -0.32, "asymmetry": 0.58}, "C4": {"Vzz_1e21_V_per_m2": -0.58, "asymmetry": 0.74}, "C5": {"Vzz_1e21_V_per_m2": 3.22, "asymmetry": 0.26}, "C6": {"Vzz_1e21_V_per_m2": -0.3, "asymmetry": 0.34}, "C7": {"Vzz_1e21_V_per_m2": -0.4, "asymmetry": 0.63}, "C8": {"Vzz_1e21_V_per_m2": -0.47, "asymmetry": 0.68}, "C9": {"Vzz_1e21_V_per_m2": -0.47, "asymmetry": 0.66}, "C10": {"Vzz_1e21_V_per_m2": -0.43, "asymmetry": 0.89}, "C11": {"Vzz_1e21_V_per_m2": -0.34, "asymmetry": 0.28}, "C12": {"Vzz_1e21_V_per_m2": 3.15, "asymmetry": 0.31}, "C13": {"Vzz_1e21_V_per_m2": -0.49, "asymmetry": 0.63}, "C14": {"Vzz_1e21_V_per_m2": -0.43, "asymmetry": 0.91}, "C15": {"Vzz_1e21_V_per_m2": 2.48, "asymmetry": 0.4}, "H1": {"Vzz_1e21_V_per_m2": 2.73, "asymmetry": 0.03, "isotope": "2H", "quadrupole_coupling_size_MHz": 0.188, "highest_NQR_line_MHz": 0.142}, "H2": {"Vzz_1e21_V_per_m2": 2.71, "asymmetry": 0.01, "isotope": "2H", "quadrupole_coupling_size_MHz": 0.187, "highest_NQR_line_MHz": 0.141}, "H3": {"Vzz_1e21_V_per_m2": 2.72, "asymmetry": 0.04, "isotope": "2H", "quadrupole_coupling_size_MHz": 0.188, "highest_NQR_line_MHz": 0.143}, "H4": {"Vzz_1e21_V_per_m2": 2.74, "asymmetry": 0.02, "isotope": "2H", "quadrupole_coupling_size_MHz": 0.189, "highest_NQR_line_MHz": 0.143}, "H5": {"Vzz_1e21_V_per_m2": 2.68, "asymmetry": 0.02, "isotope": "2H", "quadrupole_coupling_size_MHz": 0.185, "highest_NQR_line_MHz": 0.14}, "H6": {"Vzz_1e21_V_per_m2": 2.71, "asymmetry": 0.03, "isotope": "2H", "quadrupole_coupling_size_MHz": 0.187, "highest_NQR_line_MHz": 0.142}, "H7": {"Vzz_1e21_V_per_m2": 2.78, "asymmetry": 0.01, "isotope": "2H", "quadrupole_coupling_size_MHz": 0.192, "highest_NQR_line_MHz": 0.145}, "H8": {"Vzz_1e21_V_per_m2": 2.77, "asymmetry": 0.02, "isotope": "2H", "quadrupole_coupling_size_MHz": 0.191, "highest_NQR_line_MHz": 0.144}, "H9": {"Vzz_1e21_V_per_m2": 2.73, "asymmetry": 0.03, "isotope": "2H", "quadrupole_coupling_size_MHz": 0.189, "highest_NQR_line_MHz": 0.143}, "H10": {"Vzz_1e21_V_per_m2": 2.79, "asymmetry": 0.01, "isotope": "2H", "quadrupole_coupling_size_MHz": 0.193, "highest_NQR_line_MHz": 0.145}, "H11": {"Vzz_1e21_V_per_m2": 2.77, "asymmetry": 0.03, "isotope": "2H", "quadrupole_coupling_size_MHz": 0.191, "highest_NQR_line_MHz": 0.145}, "H12": {"Vzz_1e21_V_per_m2": 2.72, "asymmetry": 0.03, "isotope": "2H", "quadrupole_coupling_size_MHz": 0.188, "highest_NQR_line_MHz": 0.143}, "H13": {"Vzz_1e21_V_per_m2": 3.69, "asymmetry": 0.14, "isotope": "2H", "quadrupole_coupling_size_MHz": 0.255, "highest_NQR_line_MHz": 0.2}, "H14": {"Vzz_1e21_V_per_m2": 3.49, "asymmetry": 0.16, "isotope": "2H", "quadrupole_coupling_size_MHz": 0.241, "highest_NQR_line_MHz": 0.191}, "H15": {"Vzz_1e21_V_per_m2": 2.78, "asymmetry": 0.02, "isotope": "2H", "quadrupole_coupling_size_MHz": 0.192, "highest_NQR_line_MHz": 0.145}, "H16": {"Vzz_1e21_V_per_m2": 2.74, "asymmetry": 0.02, "isotope": "2H", "quadrupole_coupling_size_MHz": 0.189, "highest_NQR_line_MHz": 0.143}, "H17": {"Vzz_1e21_V_per_m2": 2.77, "asymmetry": 0.02, "isotope": "2H", "quadrupole_coupling_size_MHz": 0.192, "highest_NQR_line_MHz": 0.145}, "H18": {"Vzz_1e21_V_per_m2": 2.77, "asymmetry": 0.01, "isotope": "2H", "quadrupole_coupling_size_MHz": 0.192, "highest_NQR_line_MHz": 0.144}, "H19": {"Vzz_1e21_V_per_m2": 2.72, "asymmetry": 0.03, "isotope": "2H", "quadrupole_coupling_size_MHz": 0.188, "highest_NQR_line_MHz": 0.142}, "H20": {"Vzz_1e21_V_per_m2": 2.56, "asymmetry": 0.01, "isotope": "2H", "quadrupole_coupling_size_MHz": 0.177, "highest_NQR_line_MHz": 0.133}, "H21": {"Vzz_1e21_V_per_m2": 2.75, "asymmetry": 0.03, "isotope": "2H", "quadrupole_coupling_size_MHz": 0.19, "highest_NQR_line_MHz": 0.144}, "H22": {"Vzz_1e21_V_per_m2": 2.72, "asymmetry": 0.02, "isotope": "2H", "quadrupole_coupling_size_MHz": 0.188, "highest_NQR_line_MHz": 0.142}, "H23": {"Vzz_1e21_V_per_m2": 2.78, "asymmetry": 0.03, "isotope": "2H", "quadrupole_coupling_size_MHz": 0.192, "highest_NQR_line_MHz": 0.145}, "H24": {"Vzz_1e21_V_per_m2": 2.71, "asymmetry": 0.02, "isotope": "2H", "quadrupole_coupling_size_MHz": 0.187, "highest_NQR_line_MHz": 0.141}, "H25": {"Vzz_1e21_V_per_m2": 2.66, "asymmetry": 0.02, "isotope": "2H", "quadrupole_coupling_size_MHz": 0.184, "highest_NQR_line_MHz": 0.139}, "H26": {"Vzz_1e21_V_per_m2": 2.71, "asymmetry": 0.02, "isotope": "2H", "quadrupole_coupling_size_MHz": 0.187, "highest_NQR_line_MHz": 0.142}, "O1": {"Vzz_1e21_V_per_m2": -16.1, "asymmetry": 0.98, "isotope": "17O", "quadrupole_coupling_size_MHz": 9.94, "highest_NQR_line_MHz": 2.64}, "O2": {"Vzz_1e21_V_per_m2": -16.3, "asymmetry": 0.93, "Vzz_axis": "at 89° to the line to its nearest atom, an H", "isotope": "17O", "quadrupole_coupling_size_MHz": 10.1, "highest_NQR_line_MHz": 2.71}, "O3": {"Vzz_1e21_V_per_m2": 16.3, "asymmetry": 0.23, "Vzz_axis": "towards a neighbouring S", "isotope": "17O", "quadrupole_coupling_size_MHz": 10.1, "highest_NQR_line_MHz": 2.99}, "S": {"Vzz_1e21_V_per_m2": -18.3, "asymmetry": 0.55, "isotope": "33S", "quadrupole_coupling_size_MHz": 30.7, "highest_NQR_line_MHz": 16.1}}}, "ground_state": {"method": "r²SCAN+rVV10", "program": "dft", "energy_above_hull_meV_per_atom": 114, "magnetic_order": "none"}, "notes_on_the_results": {"notes": ["By Löwdin's projections, O1's p orbital along the axis of Vzz holds 1.92 electrons, and the two across it 1.51 each on average; O2's p orbital along the axis of Vzz holds 1.92 electrons, and the two across it 1.50 each on average; O3's p orbital along the axis of Vzz holds 1.37 electrons, and the two across it 1.80 each on average. These counts move charge from anions to cations, so they compare only between sites with like neighbours, and to about 0.03 electron. In our tests such counts followed large changes of a gradient, but not always those of about 10%.", "Where the asymmetry is near 1, Vzz's sign and axis say little.", "The remaining notes are on the crystal's structure and ground state.", "The crystal's relaxation moved far from the starting structure.", "Its volume ends 8% smaller than in the measured structure from which it began. The calculation leaves out thermal and zero-point expansion."]}, "run_times": {"this_property": ["r²SCAN+rVV10 single point with electric field gradients (45 atoms, 126 k-points): 22 s on 16 vCPUs (AMD EPYC).", "r²SCAN+rVV10 single point (45 atoms, 126 k-points): 32 s on 16 vCPUs (AMD EPYC).", "Together these used 14 vCPU-minutes."]}}